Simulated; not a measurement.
{"formula": "Lu4Zr3O12", "space_group": "P-1", "property": "Seebeck coefficient against doping and temperature", "of": {"carriers": "holes"}, "method": {"name": "Boltzmann equation at a constant relaxation time, on HSE06's bands with spin–orbit coupling, as our own script fitted them to its levels and r²SCAN's", "program": "The DFT code and BoltzTraP2 26.3.1", "known_error": "In our only tests with gaps over 1 eV in r²SCAN, on three oxides and TiCoSb, whose gaps reach 2.2 eV, it fell short of all 14 measured coefficients, typically by a third."}, "notes": ["BoltzTraP2 interpolated the bands from 243 k-points that symmetry leaves distinct, and misses further points near the edges by about 3 meV.", "Each mass is that of one parabolic band with as many holes and the same conductivity or Seebeck coefficient.", "The values without an axis are for grains of all orientations side by side. In so low a symmetry the axes are the conductivity's principal ones, which are found anew at each doping and temperature.", "While one sign of carrier conducts, the coefficient depends on how the relaxation time changes with energy, and not on its length. The second set of values has scattering in proportion to the density of states, which in doped crystals missed measurements by more, nearly always falling short, and sometimes had the wrong sign.", "Doping only moves the Fermi level in the static crystal's bands, which is crude at 10²¹ per cm³. Phonon drag and polarons are left out, and whether the crystal can be so doped or so heated isn't calculated.", "The remaining notes are on the crystal's structure and ground state.", "The gap in r²SCAN is typically 20 to 30% too narrow, by our tests."], "caution": "Some of these results are doubtful; see the notes after them.", "structure": {"cell": {"a": 6.267, "b": 6.287, "c": 6.432, "alpha": 99.78, "beta": 98.94, "gamma": 99.42}, "sites": [["Lu", "2i", 0.307, 0.1355, 0.6108], ["Lu", "2i", 0.3892, 0.6984, 0.865], ["Zr", "1a", 0, 0, 0], ["Zr", "2i", 0.1498, 0.6048, 0.3257], ["O", "2i", 0.0335, 0.6767, 0.8922], ["O", "2i", 0.0814, 0.9207, 0.3111], ["O", "2i", 0.1736, 0.4278, 0.5738], ["O", "2i", 0.3162, 0.0706, 0.9404], ["O", "2i", 0.4153, 0.5804, 0.1783], ["O", "2i", 0.416, 0.8132, 0.5683]], "relaxed_in": "r²SCAN", "starting_structure": "a calculated one from the Materials Project"}, "values": {"net_doping_per_cm3": [1e+18, 1e+19, 1e+20, 1e+21], "seebeck_coefficient_microvolt_per_K": {"300 K": [694, 496, 303, 137], "600 K": [800, 602, 404, 212], "900 K": [848, 650, 452, 256]}, "seebeck_coefficient_with_scattering_by_density_of_states_microvolt_per_K": {"300 K": [582, 384, 192, 30], "600 K": [712, 514, 317, 129], "900 K": [779, 581, 383, 190]}, "seebeck_coefficient_by_axis_microvolt_per_K": {"best conducting": {"300 K": [685, 487, 294, 128], "600 K": [794, 596, 398, 207], "900 K": [844, 646, 448, 252]}, "second": {"300 K": [684, 486, 294, 131], "600 K": [798, 600, 402, 212], "900 K": [850, 652, 454, 258]}, "third": {"300 K": [744, 546, 352, 171], "600 K": [818, 620, 422, 224], "900 K": [853, 654, 456, 258]}}, "conductivity_over_relaxation_time_1e18_per_ohm_m_s": {"300 K": [0.0082, 0.082, 0.77, 5.4], "600 K": [0.0036, 0.036, 0.35, 3.1], "900 K": [0.0024, 0.024, 0.23, 2.2]}, "conductivity_over_relaxation_time_by_axis_1e18_per_ohm_m_s": {"best conducting": {"300 K": [0.012, 0.12, 1.1, 7.4], "600 K": [0.0048, 0.048, 0.47, 4.1], "900 K": [0.0031, 0.031, 0.3, 2.8]}, "second": {"300 K": [0.0092, 0.092, 0.86, 5.8], "600 K": [0.0038, 0.038, 0.37, 3.3], "900 K": [0.0025, 0.025, 0.25, 2.3]}, "third": {"300 K": [0.0038, 0.037, 0.37, 3.1], "600 K": [0.0022, 0.022, 0.21, 1.9], "900 K": [0.0015, 0.015, 0.15, 1.4]}}, "fermi_level_below_the_valence_band_top_eV": {"300 K": [-0.15, -0.09, -0.03, 0.04], "600 K": [-0.38, -0.26, -0.14, -0.01], "900 K": [-0.63, -0.45, -0.27, -0.08]}, "conductivity_mass_in_electron_masses": {"300 K": [3.4, 3.4, 3.6, 5.2], "600 K": [7.9, 7.9, 8.0, 9.1], "900 K": [12, 12, 12, 13]}, "seebeck_mass_in_electron_masses": {"300 K": [4.7, 4.7, 4.8, 5.4], "600 K": [5.4, 5.4, 5.4, 5.3], "900 K": [5.2, 5.2, 5.2, 5.1]}, "highest_power_factor_over_relaxation_time_1e10_W_per_m_K2_s": {"300 K": 11, "600 K": 14, "900 K": 14}, "doping_at_that_power_factor_per_cm3": {"300 K": 6e+20, "600 K": 1e+21, "900 K": 1e+21}, "seebeck_coefficient_at_that_power_factor_microvolt_per_K": {"300 K": 172, "600 K": 212, "900 K": 256}, "gap_of_these_bands_eV": 5.81}, "ground_state": {"method": "r²SCAN", "program": "dft", "energy_above_hull_meV_per_atom": 0, "magnetic_order": "none"}, "notes_on_the_results": {"notes": ["The bands are r²SCAN's, corrected by a fit to HSE06's own levels at 64 k-points. Near the edges the fit misses a point that is left out of it by about 28 meV, on average.", "The bands have a gap of 5.81 eV, against a gap of 4.45 eV in r²SCAN with spin–orbit coupling.", "Within 0.3 eV of their top, the valence bands have maxima at a point near k = (0.05, 0.37, −0.27) (2 valleys), at Γ (one valley, 0.03 eV lower), at Γ (one valley, 0.07 eV lower), at a point near k = (0.1, 0.4, −0.45) (2 valleys, 0.14 eV lower) and further off at other points. Here k is in the reciprocal axes of the conventional cell. Near the valence band's top the fit misses one of HSE06's own levels by 100 meV, so a valley there may be only the fit's, and the holes' masses and coefficients may be well off. Valleys with a barrier of under 15 meV between them count as one.", "The highest power factor is sought among the dopings of 10¹⁷ to 10²¹ per cm³ that give the coefficient the carriers' own sign, and leave the Fermi level within 0.5 eV of the gap. At 600 and 900 K it is still rising at one of those limits."]}, "run_times": {"this_property": ["r²SCAN+SOC single point with band energies, 7 runs (19 atoms, 48 k-points): from 23 s (bands at 10 k-points) to 49 s (bands at 61 k-points) on 16 vCPUs (AMD EPYC), summing to 4.3 min.", "Gaussian-process model of a hybrid's correction to the bands, 5 runs: 2 to 4 s each on 4 vCPUs (AMD EPYC), summing to 14 s.", "HSE06+SOC single point with band energies, 8 runs (19 atoms, 18 k-points, light settings): from 71 s (bands at 6 k-points) to 93 s (bands at 9 k-points) on 32 vCPUs (AMD EPYC), summing to 11 min.", "BoltzTraP2, band interpolation and Boltzmann transport (19 atoms, 21 bands, 243 irreducible k-points): 6 s on 4 vCPUs (AMD EPYC).", "BoltzTraP2, band interpolation and search for valleys (19 atoms, 21 bands, 243 irreducible k-points): 2 s on 4 vCPUs (AMD EPYC).", "Together these used 6.8 vCPU-hours."]}}